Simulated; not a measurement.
{"material": "amorphous B₄₄Ge₃₆Si₂₀ oxide", "nominal_atomic_percent": {"B": 15.83, "Ge": 12.95, "O": 64.03, "Si": 7.19}, "how_its_cells_were_made": "The learned potential PET-MAD-S 1.6 cooled 6 melts of about 100 atoms (starting temperature 3400 to 4000 K) at 94 to 110 K/ps, with its pressure corrected to DFT's, to 45% of their starting temperature, and then to 300 K in a few ps. VASP, in r²SCAN+rVV10 without spin, then relaxed each glass's atoms and volume at 0 K. Springs kept the hot anions from pairing. So fast a quench leaves more disorder than a real glass has, and the composition may really crystallise or unmix.", "cell": "Number 2 of 6. One cell's values scatter about the glass's.", "atoms_in_the_cell": {"B": 16, "Ge": 13, "O": 64, "Si": 7}, "structure": {"method": "A learned potential's quench, last relaxed in r²SCAN+rVV10 by our DFT code.", "cubic_cell_side_angstrom": 11.083, "positions_angstrom": {"B": [[4.14, 0.96, 10.07], [7.25, 0.99, 7.12], [5.64, 2.59, 7.91], [5.62, 2.91, 10.21], [0.51, 6.91, 9.55], [5.9, 4.97, 0.15], [7.94, 6.24, 0.01], [1.68, 3.21, 7.13], [10.39, 1.94, 0.13], [2.85, 10.82, 5.78], [6.3, 6.48, 3.83], [3.2, 5.04, 7.77], [1.84, 4.04, 4.79], [10.63, 2.65, 6.58], [5.43, 8.58, 7.22], [7.12, 0.33, 3.21]], "Ge": [[11.07, 0.72, 2.41], [3.0, 4.43, 2.14], [4.32, 6.53, 5.76], [5.02, 1.94, 2.6], [9.1, 4.07, 0.92], [4.31, 6.72, 9.95], [6.88, 8.52, 10.51], [5.74, 8.92, 2.48], [2.91, 7.53, 3.4], [0.75, 9.44, 4.41], [2.71, 0.28, 1.22], [0.69, 4.35, 11.0], [9.13, 1.8, 4.44]], "O": [[6.69, 6.01, 0.57], [2.28, 4.16, 0.57], [10.67, 0.7, 0.69], [8.73, 5.21, 10.72], [3.35, 6.11, 8.63], [9.77, 5.14, 4.06], [6.66, 7.52, 3.03], [5.79, 7.55, 9.48], [2.98, 7.47, 5.18], [8.25, 0.13, 7.46], [4.2, 8.97, 7.67], [8.07, 3.17, 4.62], [5.28, 3.39, 8.96], [6.03, 9.22, 0.77], [8.28, 7.53, 10.87], [4.98, 6.22, 4.16], [4.62, 5.28, 10.89], [10.33, 2.11, 3.19], [4.04, 8.75, 2.83], [7.62, 9.74, 9.53], [10.15, 6.58, 6.2], [4.3, 0.22, 8.92], [2.94, 0.95, 10.71], [4.86, 2.26, 4.31], [5.2, 1.69, 10.59], [9.12, 2.43, 0.37], [4.15, 0.11, 5.6], [10.26, 3.95, 6.33], [4.51, 3.5, 1.95], [3.81, 5.07, 6.54], [5.57, 7.36, 6.6], [6.87, 1.97, 8.0], [8.31, 0.37, 3.89], [6.36, 3.7, 11.05], [1.1, 5.19, 5.03], [1.27, 8.16, 3.33], [2.32, 3.71, 3.57], [6.41, 10.26, 3.34], [6.7, 1.45, 2.51], [0.49, 5.54, 9.71], [2.12, 10.5, 4.69], [2.03, 3.14, 5.8], [0.58, 2.47, 7.48], [7.22, 5.63, 4.35], [4.24, 0.47, 2.03], [2.37, 10.74, 7.06], [9.11, 8.66, 7.54], [2.05, 9.76, 0.92], [6.52, 9.37, 7.24], [8.03, 4.31, 2.25], [0.11, 8.94, 5.96], [1.68, 1.15, 2.3], [10.76, 10.39, 3.39], [2.98, 6.17, 2.31], [4.76, 2.41, 6.89], [10.72, 4.62, 1.3], [6.6, 0.89, 5.91], [0.25, 2.69, 10.54], [3.46, 7.85, 10.92], [2.28, 9.6, 9.36], [10.03, 1.6, 5.94], [0.87, 7.74, 10.6], [2.34, 4.0, 8.05], [0.24, 7.48, 8.32]], "Si": [[3.29, 10.18, 8.27], [5.08, 1.42, 5.64], [8.28, 4.57, 3.82], [10.61, 5.25, 5.43], [2.12, 8.76, 10.73], [7.93, 9.7, 7.93], [10.47, 7.94, 7.02]]}}, "density": {"method": "The volume that VASP's r²SCAN+rVV10 gave after the learned potential's quench.", "known_error": "It was 4% from the measured density (root mean square) in 45 oxide glasses and dense films.", "g_per_cm3": 2.85}, "thermal_conductivity": {"method": "Calculated by the harmonic theory of Allen and Feldman, in r²SCAN+rVV10 without spin, by our plane-wave PAW DFT code. That relaxed the cell's atoms again at its volume, to 0.003 eV/Å, and found its force constants by perturbation theory, at 500 eV and Γ. They were interpolated to 4×4×4 wavevectors, with the long-ranged forces of the Born charges. A mode's diffusivity sums its couplings to the others by the heat flux, and we gave that sum's delta function a Gaussian's standard deviation of 1.6 meV, which is four spacings of the lower half of the modes. The modes have Bose–Einstein statistics, and the structure is frozen at every temperature. Anharmonicity, the long free paths of sound waves, any electrons' heat and a film's interfaces are left out.", "known_error": "It usually reads low, and it failed its check on films. For about 55 bulk oxide glasses at room temperature, it gave a median 0.8 of the measured value, and 0.65 to 1.1 for eight in ten. About a quarter of those were measured as diffusivities, which we multiplied by our own heat capacities. For 19 oxide and nitride films the median was 0.8 too, but that range was 0.5 to 1.6, and it predicted the changes between one laboratory's films no better than assuming none. In–Zn and In–Ga–Zn oxides read 0.45 to 0.75, and no oxide of Hf or Zr could be checked. Other temperatures are nearly unchecked, and the cold values can be much lower still, as Si₃N₄'s was at 100 K.", "at_300_k_w_per_m_k": 0.531, "along_x_y_and_z_at_300_k_w_per_m_k": [0.531, 0.558, 0.503], "by_temperature_w_per_m_k": {"100 K": 0.325, "150 K": 0.412, "200 K": 0.465, "250 K": 0.502, "300 K": 0.531, "400 K": 0.572, "500 K": 0.601, "600 K": 0.622}}, "dielectric_response": {"method": "Perturbation theory in r²SCAN+rVV10 by our DFT code, on a shifted 2×2×2 mesh, with the ions' part from the harmonic modes at Γ. One soft mode can dominate that part in a cell.", "known_error": "These weren't themselves checked against measurements. In 356 oxide cells both constants were a median 2% above those of a method in VASP, whose static constant erred by about 25% against measured oxides. That one was 1.6 to 1.8 times too high for five of nine films with much La or Zr, and only 0.4 to 0.6 of the four highest measured constants, those of Nb₂O₅, SrTa₂O₆, LaLuO₃ and a bismuth borate.", "electronic_dielectric_constant": 2.41, "static_dielectric_constant": 4.49, "mean_born_charges_e": {"B": 2.2, "Ge": 3.24, "O": -1.58, "Si": 3.36}}, "run_times": ["r²SCAN+rVV10 relaxation, perturbation theory with a field and Allen–Feldman sums in our DFT code (100 atoms): 580 s on 16 vCPUs (AMD EPYC)."]}